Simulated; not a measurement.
{"formula": "CuMn2O5", "space_group": "Cc", "property": "relaxed structure and formation energy", "method": {"name": "r²SCAN+U (U = 1.7 eV on Mn)", "program": "dft", "known_error": "On oxides and halides with a U in our tests, it missed measured formation enthalpies by 0.03 eV per atom and volumes by 1% on average. Its competing phases and elements may have used any of our builds. Put on one zero, their energies agreed within 0.13 meV per atom in nine of ten, but about one magnetic run in fifty ended in another state."}, "notes": ["A learned potential took the relaxation's first steps, and DFT finished it. No distortion of lower symmetry was looked for, except any that an order of spins or orbitals brings, so the crystal may be unstable against one.", "The hull is built from a list of measured and predicted phases of these elements, in the same method. Most of those were relaxed by a learned potential and then loosely by DFT, which in a few left the potential's cell as it was.", "The energies of the metals with a U, and of O₂, F₂ and Cl₂, each have a shift that is fitted to measured formation enthalpies.", "A label such as Mn1 counts that element's sites, in the structure's order.", "The formation energy is relative to fcc Cu, Mn's fitted energy and O₂'s fitted energy.", "r²SCAN binds monovalent Cu in oxides too weakly against divalent Cu and the metal, by about 0.1 eV for each Cu atom in our test against measurement. So it makes Cu₂O unstable against CuO and Cu, though the real one is stable.", "r²SCAN+U can choose the wrong magnetic order, or give one to a crystal that really has none."], "caution": "Some of these results are doubtful; see the notes after them.", "structure": {"cell": {"a": 9.873, "b": 4.883, "c": 6.855, "beta": 110.97}, "sites": [["Cu", "4a", 0, 0.0179, 0], ["Mn", "4a", 0.142, 0.4948, 0.7335], ["Mn", "4a", 0.2672, 0.0065, 0.9556], ["O", "4a", 0.0748, 0.1609, 0.7966], ["O", "4a", 0.1451, 0.3125, 0.482], ["O", "4a", 0.2456, 0.1769, 0.2012], ["O", "4a", 0.3215, 0.3307, 0.8788], ["O", "4a", 0.453, 0.1407, 0.5893]], "relaxed_in": "r²SCAN+U (U = 1.7 eV on Mn)", "before_relaxation": {"source": "a calculated one from the Open Quantum Materials Database", "space_group": "C2/c", "cell": {"a": 10.356, "b": 4.824, "c": 6.88, "beta": 114.14}, "sites": [["Cu", "4a", 0, 0, 0], ["Mn", "8f", 0.185, 0.497, 0.3804], ["O", "4e", 0, 0.3303, 0.25], ["O", "8f", 0.1335, 0.1592, 0.9371], ["O", "8f", 0.1939, 0.3155, 0.6324]]}}, "values": {"formation_energy_eV_per_atom": -1.531, "energy_above_hull_meV_per_atom": 57, "band_gap_eV": 0.0, "states_at_fermi_level_per_eV_per_atom": 0.02, "unenhanced_sommerfeld_coefficient_mJ_per_K2_per_mol_of_atoms": 0.06, "density_g_per_cm3": 5.45, "volume_Å3_per_atom": 9.65, "magnetic_order": "ferrimagnetic", "kind_of_order_is_decided_in_this_method": false, "net_moment_μB_per_formula_unit": 5.0, "dimensions_of_bonding": 3, "is_polar": true, "nearest_neighbours_Å": {"Mn–O": 1.81, "Cu–O": 1.89}, "neighbours": {"Cu": "6 O at 1.89 to 2.45 Å [CuO₆ octahedron, uneven bonds, angles 70 to 113°]", "Mn1 and Mn2": "6 O at 1.81 to 2.02 Å [MnO₆ octahedron, uneven bonds, angles 80 to 100°]", "O1": "2 Mn at 1.87 and 1.97 Å and 2 Cu at 1.93 and 2.09 Å", "O2": "3 Mn (1 at 1.94, 1 at 1.95 and 1 at 2.02 Å) and 1 Cu at 2.19 Å", "O3": "3 Mn (1 at 1.90 and 2 at 1.96 Å) and 1 Cu at 2.45 Å", "O4": "2 Mn at 1.81 and 1.87 Å and 1 Cu at 1.89 Å", "O5": "2 Mn at 1.88 and 1.91 Å and 1 Cu at 1.89 Å"}, "shortest_distances_of_other_pairs_Å": {"Cu–Mn": 2.76, "Mn–Mn": 2.86, "Cu–Cu": 3.43}, "lowest_mixture_of_other_formulas": [{"formula": "MnO2", "space_group": "P4_2/mnm", "share_of_atoms": 0.75, "formation_energy_eV_per_atom": -1.836, "structure_is_from": "the Materials Project"}, {"formula": "CuO", "space_group": "C2/c", "share_of_atoms": 0.25, "formation_energy_eV_per_atom": -0.845, "structure_is_from": "the Materials Project"}], "energy_above_that_mixture_meV_per_atom": 57}, "notes_on_the_results": {"notes": ["The states at the Fermi level are averaged over about 0.1 eV. Its bands overlap so little that this average may be what gives it most of them, so they and the Sommerfeld coefficient are only rough.", "The crystal's relaxation began in space group C2/c with 16 atoms in the primitive cell, and didn't keep that symmetry.", "Through its 6 O, Cu shares a face with 1 Mn, edges with 3 Mn, and corners with 2 Cu (Cu–O–Cu 117°) and 5 Mn. Through its 6 O, Mn1 shares edges with 2 Cu and 2 Mn, and corners with 3 Cu and 5 Mn (Mn–O–Mn 124 to 136°). Through its 6 O, Mn2 shares a face with 1 Cu, edges with 1 Cu and 2 Mn, and corners with 2 Cu and 5 Mn (Mn–O–Mn 125 to 136°).", "Another structure of this formula, one from OQMD in space group C2/c, lies 27 meV per atom above the crystal.", "The magnetic order is undecided, since an order that lay near or below parallel spins in rougher runs has no final run on this structure.", "Occupations of the d shells' natural orbitals, out of 1 for each spin, with U = 1.7 eV on Mn: Mn1, majority 0.99 × 3, 0.54, 0.53 and minority 0.31, 0.28, 0.13, 0.11, 0.10; Mn2, majority 0.99 × 2, 0.98, 0.54, 0.53 and minority 0.30, 0.28, 0.13, 0.12, 0.11.", "The electrons with a U may settle in several states, and this is the lowest that a search found in this cell.", "Any gap is under 0.05 eV, as the valence and conduction bands touch or nearly do.", "The crystal comes out as a metal with its U, which suits insulators: a U favours moments, and an order of charges or orbitals that would open a gap can be missed."]}, "run_times": {"relaxation_and_ground_state": ["The learned potential PET-OMat, first guess at the structure, which DFT may not use (16 atoms): 9 s on 4 vCPUs (Intel Xeon).", "r²SCAN+U single point, 8 runs (16 atoms): from 13 s (120 k-points, light settings) to 45 s (60 k-points, spin-polarised) on 4 vCPUs (AMD EPYC), summing to 4.5 min.", "r²SCAN+U single point, 97 runs: from 6 s (16 atoms, 120 k-points, spin-polarised, light settings) to 9.9 min (64 atoms, 192 k-points, spin-polarised) on 16 vCPUs (AMD EPYC), summing to 60 min.", "r²SCAN+U relaxation (16 atoms, 120 k-points, spin-polarised, 7 steps): 80 s on 16 vCPUs (AMD EPYC).", "r²SCAN+U relaxation, 18 runs (spin-polarised): from 30 s (16 atoms, 120 k-points, 4 steps) to 4.5 min (32 atoms, 72 k-points, 9 steps) on 16 vCPUs (AMD EPYC), summing to 31 min.", "r²SCAN+U search for the lowest filling of the orbitals, 2 runs (spin-polarised, light settings): 26 s (16 atoms, 18 k-points) and 71 s (32 atoms, 12 k-points) on 4 vCPUs (AMD EPYC).", "r²SCAN+U single point with band energies, 5 runs (16 atoms, 280 k-points, spin-polarised): from 41 s (bands at 15 k-points) to 72 s (bands at 407 k-points) on 16 vCPUs (AMD EPYC), summing to 4.1 min.", "Together these used 26 vCPU-hours."]}}